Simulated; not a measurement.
{"formula": "Bi2Sn2Se5", "space_group": "P-3m1", "property": "one free layer's structure and bands, and the energy to peel it off the crystal", "method": {"name": "r²SCAN+rVV10, with HSE06 for the gap that is marked so", "program": "dft", "known_error": "In our tests its exfoliation energies lay within the wide scatter of measurements for three crystals and 35% under the one measurement for a fourth, the gaps of 11 monolayers were on average a fifth narrower than tunnelling spectra give on a substrate (which itself narrows them), and the ionisation energies of three dichalcogenides were within 0.15 eV of the usual values on a substrate, so that with the narrow gaps their affinities came out 0.4 to 0.6 eV too large, while wide-gap BN's ionisation energy was 1.5 eV too small. Those tests were all without HSE06."}, "notes": ["The layer's other figures leave out spin–orbit coupling.", "The shortest contact between the crystal's layers is Se–Se.", "The layer was relaxed with about 14 Å of vacuum between its images, keeping its symmetry, and wasn't tested for distortions or unstable vibrations. Its cell is converged to about 0.3% by its stress, with any steps made between relaxations in fixed cells.", "The space group and the ground state are the bulk crystal's, as are the sizes of the errors in the later notes, though their warnings about the method hold for the layer too.", "The remaining notes are on the crystal's structure and ground state.", "Without spin–orbit coupling, the gap in r²SCAN+rVV10 of a compound of Pb, Bi or Po can be far wider than the real one, as it is in PbTe and Bi₂Te₃.", "With spin–orbit coupling a gap in r²SCAN+rVV10 is usually too narrow, so it needn't be nearer the real one than the gap without."], "caution": "Some of these results are doubtful; see the notes after them.", "values": {"exfoliation_energy_meV_per_Å2": 18.8, "exfoliation_energy_meV_per_atom": 32, "layer_band_gap_eV": 0.51, "layer_gap_is_direct": false, "layer_least_direct_gap_eV": 0.69, "layer_valence_top_at": "a point 0.1 of the way from Γ to K", "layer_conduction_bottom_at": "Γ", "layer_band_gap_hse06_eV": 0.65, "layer_band_gap_with_spin_orbit_eV": 0.2, "layer_ionisation_energy_eV": 5.44, "layer_electron_affinity_eV": 4.94, "layer_magnetic_order": "none", "layer_thickness_between_outermost_nuclei_Å": 13.97, "layer_strain_when_freed_percent": -0.2, "layer_spacing_in_the_crystal_Å": 16.7, "shortest_contact_between_layers_Å": 3.67}, "structure": {"free_layer": {"layer_group_in_its_standard_setting": "p-3m1", "cell": {"a": 4.172, "b": 4.172, "gamma": 120.0}, "columns": ["element", "x", "y", "height_Å"], "atoms": [["Bi", 0.0, 0.0, -5.462], ["Bi", 0.0, 0.0, 5.462], ["Sn", 0.3333, 0.6667, -1.775], ["Sn", 0.6667, 0.3333, 1.775], ["Se", 0.3333, 0.6667, -6.983], ["Se", 0.6667, 0.3333, -3.511], ["Se", 0.0, 0.0, 0.0], ["Se", 0.3333, 0.6667, 3.511], ["Se", 0.6667, 0.3333, 6.983]], "relaxed_in": "r²SCAN+rVV10"}, "bulk_crystal": {"cell": {"a": 4.182, "c": 16.697}, "sites": [["Bi", "2c", 0, 0, 0.3261], ["Sn", "2d", "1/3", "2/3", 0.1061], ["Se", "1a", 0, 0, 0], ["Se", "2d", "1/3", "2/3", 0.4173], ["Se", "2d", "1/3", "2/3", 0.7904]], "relaxed_in": "r²SCAN+rVV10", "starting_structure": "a calculated one, made by putting other elements into a structure from the Materials Project or the Crystallography Open Database and relaxing it with the learned potential PET-OMat"}}, "ground_state": {"method": "r²SCAN+rVV10", "program": "dft", "energy_above_hull_meV_per_atom": 18, "magnetic_order": "none"}, "notes_on_the_results": {"notes": ["Where the edges lie is less sure than the gap, since other valleys may come close.", "In HSE06, by the DFT code, at the same positions and without spin–orbit coupling, the layer's gap is 0.65 eV, indirect by 0.16 eV. The crystal's gap in HSE06 is 0.59 eV.", "In the DFT code's r²SCAN+rVV10, the layer's gap is 0.20 eV with spin–orbit coupling and 0.51 eV without. The gaps alone don't show whether it has inverted the bands."]}, "run_times": {"this_property": ["r²SCAN+rVV10 single point, 7 runs (9 atoms): from 10 s (36 k-points, cell with vacuum) to 25 s (192 k-points) on 4 vCPUs (AMD EPYC), summing to 1.8 min.", "r²SCAN+rVV10 single point (9 atoms, 192 k-points): 12 s on 16 vCPUs (AMD EPYC).", "r²SCAN+rVV10 relaxation in a fixed cell, 3 runs (9 atoms, 64 k-points, cell with vacuum): from 11 s (4 steps) to 11 s (5 steps) on 16 vCPUs (AMD EPYC), summing to 33 s.", "r²SCAN+rVV10 single point with band energies, 2 runs (9 atoms, 64 k-points, bands at 53 k-points, cell with vacuum): 12 to 24 s each on 16 vCPUs.", "r²SCAN+rVV10 single point with band energies, 4 runs (9 atoms, 64 k-points, cell with vacuum): from 17 s (bands at 23 k-points) to 20 s (bands at 21 k-points) on 4 vCPUs (AMD EPYC), summing to 72 s.", "HSE06 single point with band energies, 2 runs (9 atoms): 43 s (98 k-points, bands at 6 k-points) and 48 s (49 k-points, bands at 5 k-points, cell with vacuum) on 16 vCPUs (AMD EPYC).", "r²SCAN+rVV10+SOC single point with band energies, 2 runs (9 atoms, 36 k-points, cell with vacuum): 15 s (with a search for the band edges over many further k-points) and 16 s (bands at 9 k-points) on 16 vCPUs (AMD EPYC).", "Together these used 66 vCPU-minutes."]}}